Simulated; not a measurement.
{"formula": "BiGaO3", "space_group": "Pcca", "property": "Seebeck coefficient against doping and temperature", "of": {"carriers": "holes"}, "method": {"name": "Boltzmann equation at a constant relaxation time, on r²SCAN's bands with spin–orbit coupling", "program": "The DFT code and BoltzTraP2 26.3.1", "known_error": "In our only tests with gaps over 1 eV in r²SCAN, on three oxides and TiCoSb, whose gaps reach 2.2 eV, it fell short of all 14 measured coefficients, typically by a third. Our checks add no k-points between the lines that a note describes, so a value can occasionally be off by several times what they show, above all where many bands cross near an edge, as in a supercell."}, "notes": ["Each mass is that of one parabolic band with as many holes and the same conductivity or Seebeck coefficient.", "The values without an axis are for grains of all orientations side by side.", "While one sign of carrier conducts, the coefficient depends on how the relaxation time changes with energy, and not on its length. The second set of values has scattering in proportion to the density of states, which in doped crystals missed measurements by more, nearly always falling short, and sometimes had the wrong sign.", "Doping only moves the Fermi level in the static crystal's bands, which is crude at 10²¹ per cm³. Phonon drag and polarons are left out, and whether the crystal can be so doped or so heated isn't calculated.", "The remaining notes are on the crystal's structure and ground state.", "The measured crystal that matches it was made under high pressure, and may be only metastable at normal pressure.", "With spin–orbit coupling a gap in r²SCAN is usually too narrow, so it needn't be nearer the real one than the gap without."], "caution": "Some of these results are doubtful; see the notes after them.", "values": {"net_doping_per_cm3": [1e+18, 1e+19, 1e+20, 1e+21], "seebeck_coefficient_microvolt_per_K": {"300 K": [615, 418, 231, 93], "600 K": [726, 528, 333, 155], "900 K": [778, 580, 382, 192]}, "seebeck_coefficient_with_scattering_by_density_of_states_microvolt_per_K": {"300 K": [542, 344, 157, 35], "600 K": [648, 450, 257, 99], "900 K": [716, 518, 322, 147]}, "seebeck_coefficient_by_axis_microvolt_per_K": {"a": {"300 K": [618, 421, 236, 111], "600 K": [749, 551, 356, 182], "900 K": [802, 604, 406, 215]}, "b": {"300 K": [611, 414, 226, 85], "600 K": [716, 518, 323, 145], "900 K": [768, 570, 373, 184]}, "c": {"300 K": [618, 421, 232, 83], "600 K": [711, 513, 316, 131], "900 K": [754, 556, 358, 165]}}, "conductivity_over_relaxation_time_1e18_per_ohm_m_s": {"300 K": [0.018, 0.18, 1.7, 14], "600 K": [0.014, 0.14, 1.4, 12], "900 K": [0.012, 0.12, 1.2, 11]}, "conductivity_over_relaxation_time_by_axis_1e18_per_ohm_m_s": {"a": {"300 K": [0.017, 0.17, 1.6, 14], "600 K": [0.015, 0.15, 1.5, 14], "900 K": [0.014, 0.14, 1.4, 13]}, "b": {"300 K": [0.021, 0.21, 2.0, 15], "600 K": [0.016, 0.16, 1.5, 13], "900 K": [0.012, 0.12, 1.2, 11]}, "c": {"300 K": [0.016, 0.16, 1.6, 13], "600 K": [0.012, 0.12, 1.2, 10], "900 K": [0.0094, 0.094, 0.93, 8.0]}}, "fermi_level_below_the_valence_band_top_eV": {"300 K": [-0.12, -0.06, 0.01, 0.11], "600 K": [-0.3, -0.19, -0.06, 0.08], "900 K": [-0.52, -0.34, -0.16, 0.04]}, "conductivity_mass_in_electron_masses": {"300 K": [1.6, 1.6, 1.6, 2.0], "600 K": [2.0, 2.0, 2.0, 2.3], "900 K": [2.4, 2.4, 2.4, 2.6]}, "seebeck_mass_in_electron_masses": {"300 K": [2.6, 2.6, 2.7, 3.3], "600 K": [3.0, 3.0, 3.1, 3.2], "900 K": [3.0, 3.0, 3.0, 3.0]}, "highest_power_factor_over_relaxation_time_1e10_W_per_m_K2_s": {"300 K": 13, "600 K": 29, "900 K": 39}, "doping_at_that_power_factor_per_cm3": {"300 K": 6e+20, "600 K": 1e+21, "900 K": 1e+21}, "seebeck_coefficient_at_that_power_factor_microvolt_per_K": {"300 K": 120, "600 K": 158, "900 K": 192}, "gap_of_these_bands_eV": 2.21}, "structure": {"cell": {"a": 5.433, "b": 5.14, "c": 9.969}, "sites": [["Bi", "4d", 0.25, 0, 0.1106], ["Ga", "4e", 0.25, 0.5, 0.3573], ["O", "4c", 0, 0.3624, 0.25], ["O", "8f", 0.0973, 0.2311, 0.9479]], "relaxed_in": "r²SCAN", "starting_structure": "a measured one from the Crystallography Open Database"}, "ground_state": {"method": "r²SCAN", "program": "dft", "energy_above_hull_meV_per_atom": 16, "magnetic_order": "none"}, "notes_on_the_results": {"notes": ["The bands have a gap of 2.21 eV, against a gap of 2.40 eV without spin–orbit coupling.", "Within 0.3 eV of their top, the valence bands have maxima at a point near k = (0.31, 0, 0) (2 valleys), at the zone-boundary point k = (0, 0.5, 0) (one valley, 0.07 eV lower) and at the zone-boundary point k = (0, 0.5, 0.5) (one valley, 0.16 eV lower). Here k is in the reciprocal axes of the conventional cell. Valleys with a barrier of under 15 meV between them count as one. Where two bands cross, the interpolation can make the crossing look like a valley.", "The sums count the calculated bands' states within 1.2 eV of the band edges, with BoltzTraP2's limit on the Fermi function's argument (fd._FD_XMAX) set to 60. For the second set, our script finds the mean squared velocity at each energy in bins of 0.005 meV, on up to eight randomly shifted k-meshes.", "BoltzTraP2 interpolated the bands from 466 k-points that symmetry leaves distinct, and misses further points near the edges by about 1 meV. The crystal's lattice planes lie up to 10.0 Å apart, so each k-point near a band edge was put on a line of 12 across the zone, at right angles to those planes. As a check, the sums were repeated with lines of half as many, and with a Fourier series that is smoother from one line to the next, each time with other random shifts. That changes the given tables of Seebeck coefficients and conductivities by 3% or less, with a coefficient's size taken as at least 86 μV/K and at most 500.", "The highest power factor is sought among the dopings of 10¹⁷ to 10²¹ per cm³ that give the coefficient the carriers' own sign, and leave the Fermi level within 0.5 eV of the gap. At 900 K it is still rising at one of those limits.", "The remaining notes are on the crystal's structure and ground state.", "Only estimates put some other structures of this formula higher, so one may still be lower. They rest partly on a stored DFT result in the DFT code's r²SCAN+rVV10, shifted by a fit to the scale of the DFT code's r²SCAN, and partly on a structure that a learned potential relaxed, and DFT didn't.", "Without spin–orbit coupling, a wide gap in r²SCAN of an oxide of Bi is typically within about 10% of the measured edge of absorption."]}, "run_times": {"this_property": ["r²SCAN+SOC single point with band energies, 5 runs (20 atoms, 36 k-points): from 22 s (bands at 45 k-points) to 2.2 min (bands at 150 k-points) on 16 vCPUs, summing to 5.3 min.", "BoltzTraP2, band interpolation and Boltzmann transport, 3 runs (20 atoms, 8 bands): from 10 s to 15 s (both of those: 466 irreducible k-points) on 4 vCPUs (AMD EPYC), summing to 37 s.", "BoltzTraP2, band interpolation and search for valleys (20 atoms, 8 bands, 173 irreducible k-points): 3 s on 4 vCPUs (AMD EPYC).", "Together these used 87 vCPU-minutes."]}}